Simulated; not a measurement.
{"formula": "CaYCr2O8", "space_group": "F222", "property": "magnetic ordering temperature, exchange couplings and magnons", "method": {"name": "r²SCAN+U (U = 1 eV on Cr) fit to collinear orders' energies, with a classical Monte Carlo", "program": "The DFT code and UppASD 6.0.2", "known_error": "On oxides and fluorides with a U it was mostly too low, and came within a quarter of the measured ordering temperature for 7 of 9 in our first test but only 1 of 11 in a second, where it gave 0.1 to 2 times the measured one, and it was far too high for a ferromagnetic iodide."}, "notes": ["These values belong to the calculated collinear order, which may well not be the real one, and another order would have others.", "The couplings are from the energies of collinear orders, with the relaxed crystal held. 8 runs were made, in cells of up to 24 atoms. The k-meshes have 54 to 75 points.", "They are fitted to E = −Σ J e·e over pairs of unit vectors, so a positive J favours parallel spins. There are 4 couplings, out to 7.1 Å, which take in those of longer bonds. They have as many terms as there are energies, so nothing tests the fit.", "The model leaves out anisotropy, which can hold a collinear order against a small gain.", "The Curie–Weiss temperature is much rougher than an ordering temperature, and can have the wrong sign where couplings compete.", "A coupling's neighbours are the number of such pairs that an atom of its first site has, on average.", "With the same couplings, quantum spins S would have mean-field and Curie–Weiss temperatures (S + 1)/S times as large as these classical ones.", "With a U the couplings and magnons may still be too strong. Classical spins order too low, which can hide that in the temperature.", "An element's sites are numbered as they come in the structure.", "The remaining notes are on the crystal's structure and ground state.", "r²SCAN+U can choose the wrong magnetic order, or give one to a crystal that really has none.", "With a U, an order of the d orbitals can distort a crystal far more than it really does."], "caution": "The crystal's structure or ground state is in some doubt; see the notes after the results.", "structure": {"cell": {"a": 6.251, "b": 10.078, "c": 10.126}, "sites": [["Ca", "4a", 0, 0, 0], ["Y", "4d", 0.25, 0.25, 0.75], ["Cr", "4b", 0, 0, 0.5], ["Cr", "4c", 0.25, 0.25, 0.25], ["O", "16k", 0.0854, 0.161, 0.1602], ["O", "16k", 0.1662, 0.0911, 0.596]], "relaxed_in": "r²SCAN+U (U = 1 eV on Cr)", "starting_structure": "a calculated one from the Alexandria database"}, "values": {"curie_temperature_K": null, "mean_field_temperature_K": null, "curie_weiss_temperature_K": 14, "model_keeps_the_order": false, "magnon_bandwidth_meV": null, "mean_spins_with_what_they_induce_μB": {"Cr1": 1.0}, "chief_couplings": [{"pair": "Cr1–Cr1", "distance_Å": 5.93, "neighbours": 4, "J_meV": 0.78}, {"pair": "Cr1–Cr1", "distance_Å": 5.95, "neighbours": 4, "J_meV": 0.02}, {"pair": "Cr1–Cr1", "distance_Å": 6.25, "neighbours": 2, "J_meV": -0.7}, {"pair": "Cr1–Cr1", "distance_Å": 7.14, "neighbours": 4, "J_meV": 0.46}]}, "ground_state": {"method": "r²SCAN+U", "program": "dft", "energy_above_hull_meV_per_atom": 21, "magnetic_order": "ferromagnetic", "kind_of_order_is_decided_in_this_method": false}, "notes_on_the_results": {"notes": ["All of one atom's couplings add up to: Cr1 +3.69 meV.", "Cooled in UppASD, the model ends in a spiral with a period of about 22 Å, 0.25 meV per spin below this order. That gain is 11.8% of the cooled state's energy. In that state the Cr1–Cr1 pairs at 5.93 Å that are parallel in this order have a mean cosine of +0.62, and the Cr1–Cr1 pairs at 6.25 Å that are parallel in this order have a mean cosine of −0.22.", "In a classical Monte Carlo (UppASD) the cooled state orders at 11 K, against 16 K in mean field. Since that state isn't the collinear order that was calculated, neither of its temperatures is given as a value.", "The remaining notes are on the crystal's structure and ground state.", "The crystal's structure is within 0.1 Å of space group I-4m2.", "The crystal's relaxation began in space group I-4m2 with 12 atoms in the primitive cell, and didn't keep that symmetry.", "The magnetic order is undecided, since the lowest states are too close to rank with confidence.", "In our tests on oxides of tetravalent or pentavalent Cr, so narrow a gap in r²SCAN with a U was typically a quarter of HSE06's. So it may be several times too narrow, though the only one that we could set against measurement was too wide."]}, "run_times": {"this_property": ["r²SCAN+U single point, 2 runs (24 atoms, 54 k-points, spin-polarised): 56 to 63 s each on 4 vCPUs (AMD EPYC).", "r²SCAN+U single point, 6 runs (24 atoms, spin-polarised): from 18 s (75 k-points) to 34 s (60 k-points) on 16 vCPUs (AMD EPYC), summing to 2.4 min.", "UppASD, classical Heisenberg Monte Carlo temperature scan with the model's ground state (1 spin and 7 couplings per cell, supercells of some thousands of spins): 17 s on 16 vCPUs (AMD EPYC).", "Together these used 51 vCPU-minutes."]}}